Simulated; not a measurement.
{"formula": "C11H13BrO", "space_group": "P2_1", "property": "spin–orbit splittings at the band edges", "method": {"name": "r²SCAN with spin–orbit coupling", "program": "dft", "known_error": "In our tests on 11 semiconductors with no atom heavier than tellurium, r²SCAN's split-off energies were typically 5% under the measured ones (in Carrier and Wei, arXiv:cond-mat/0403409), while its gaps are usually too narrow, and its spin splittings have had only one test against measurement (Sakano et al., arXiv:1205.3005)."}, "notes": ["The bands, and so the gap, were made self-consistent with spin–orbit coupling, with no atom moved.", "Coordinates of k are in the reciprocal axes of the conventional cell.", "The remaining notes are on the crystal's structure and ground state.", "In a crystal of molecules, the gap in r²SCAN+rVV10 was typically 35 to 45% narrower than by G₀W₀ in our tests."], "structure": {"cell": {"a": 9.036, "b": 5.007, "c": 11.499, "beta": 106.26}, "sites": [["C", "2a", 0.0321, 0, 0.2568], ["C", "2a", 0.0385, 0.1307, 0.1515], ["C", "2a", 0.0865, 0.5823, 0.6802], ["C", "2a", 0.1338, 0.7897, 0.3004], ["C", "2a", 0.1407, 0.0511, 0.0876], ["C", "2a", 0.217, 0.3754, 0.7008], ["C", "2a", 0.2365, 0.8354, 0.1308], ["C", "2a", 0.2364, 0.7062, 0.2375], ["C", "2a", 0.3445, 0.4568, 0.6479], ["C", "2a", 0.3678, 0.3332, 0.5518], ["C", "2a", 0.4429, 0.6851, 0.7085], ["H", "2a", 0.0059, 0.45, 0.5131], ["H", "2a", 0.037, 0.7991, 0.8812], ["H", "2a", 0.1347, 0.7747, 0.7174], ["H", "2a", 0.1352, 0.6891, 0.3844], ["H", "2a", 0.1455, 0.1575, 0.0066], ["H", "2a", 0.1661, 0.1865, 0.6611], ["H", "2a", 0.2632, 0.3447, 0.7987], ["H", "2a", 0.2939, 0.1713, 0.5067], ["H", "2a", 0.3146, 0.5425, 0.2711], ["H", "2a", 0.3804, 0.8748, 0.6918], ["H", "2a", 0.4617, 0.3925, 0.5157], ["H", "2a", 0.4813, 0.6587, 0.8068], ["H", "2a", 0.4557, 0.2039, 0.3246], ["O", "2a", 0.0193, 0.6246, 0.5536], ["Br", "2a", 0.3717, 0.7098, 0.042]], "relaxed_in": "r²SCAN+rVV10", "starting_structure": "a measured one from the Crystallography Open Database"}, "values": {"r²SCAN_gap_without_the_coupling_eV": 4.06, "r²SCAN_gap_with_the_coupling_eV": 4.06, "valence_top_at": "near k = (0, 0.44, 0.46)", "conduction_bottom_at": "near k = (0.04, 0, −0.5)", "valence_spin_splitting_meV": 2, "conduction_spin_splitting_meV": 1, "conduction_spin_splitting_coefficient_α_eV_Å": "under 0.05"}, "ground_state": {"method": "r²SCAN+rVV10", "program": "dft", "energy_above_hull_meV_per_atom": 168, "magnetic_order": "none"}, "notes_on_the_results": {"notes": ["Without the coupling, neither edge is a threefold level that lies clear of the other bands, so no split-off energy is given.", "Spins at the valence edge: the band's two branches lie 2.3 meV apart. The edge lies 0.082 Å⁻¹ from the zone-boundary point k = (0, 0.5, 0.5), where time reversal makes them meet, and 12 meV higher than the band there. That is more than the splitting, so the edge has been moved by something else, and no linear coefficient describes it.", "Spins at the conduction edge: the band's two branches lie within 1 meV of each other. Near the zone-boundary point k = (0, 0, 0.5) they have no splitting that is linear in k, or one with a coefficient under 0.05 eV Å. The fit gives about 0.016, which is too small to be resolved here.", "The remaining notes are on the crystal's structure and ground state.", "Its volume ends 6% smaller than in the measured structure from which it began. The calculation leaves out thermal and zero-point expansion."]}, "run_times": {"this_property": ["r²SCAN single point (52 atoms, 18 k-points): 34 s on 4 vCPUs (Intel Xeon).", "r²SCAN single point (52 atoms, 80 k-points): 12 s on 16 vCPUs (AMD EPYC).", "r²SCAN single point with band energies, 3 runs (52 atoms, 18 k-points): from 6 s (bands at 8 k-points) to 42 s (bands at 72 k-points) on 16 vCPUs, summing to 61 s.", "r²SCAN+SOC single point with band energies (52 atoms, 18 k-points, with a search for the band edges over many further k-points): 2.6 min on 16 vCPUs (Intel Xeon).", "Together these used 64 vCPU-minutes."]}}